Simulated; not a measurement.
{"formula": "La2YMg5", "space_group": "I4/mmm", "property": "magnetic moments under pressure", "method": {"name": "r²SCAN, from cells of slightly less and more volume with the shape and atoms relaxed, at 0 K", "program": "dft", "known_error": "In our tests of r²SCAN on three strongly magnetic metals, the net moment's fall with pressure was within 12% of the measured one in two of them, but three times too small in YFe₂, and in 29 crystals whose d ln m/d ln V was 1 or more, another meta-GGA found no magnetic order in half, and typically differed by a factor of two in the rest."}, "caution": "The crystal's structure or ground state is in some doubt; see the notes after the results.", "values": {"log_moment_slope_with_log_volume": 3.17, "hydrostatic_bulk_modulus_GPa": 36.4}, "structure": {"cell": {"a": 5.203, "c": 16.545}, "sites": [["La", "4e", 0, 0, 0.2615], ["Y", "2a", 0, 0, 0], ["Mg", "2b", 0, 0, 0.5], ["Mg", "8g", 0, 0.5, 0.1113]], "relaxed_in": "r²SCAN", "starting_structure": "a calculated one from the Alexandria database"}, "ground_state": {"method": "r²SCAN", "program": "dft", "energy_above_hull_meV_per_atom": 46, "magnetic_order": "ferromagnetic", "kind_of_order_is_decided_in_this_method": false}, "notes_on_the_results": {"notes": ["With 2% less and more volume (steps of 0.02 in ln V), and the shape and atoms relaxed, in the same magnetic order, the pressure changes by +0.75 and −0.70 GPa, which is a bulk modulus of 36.4 GPa. Each 1% of volume changes a by 0.40% and c by 0.19%.", "The integral of the spin density's size, which is 0.06 μB per atom, changes by −6.78% when squeezed and by +5.90% when stretched, so d ln m/d ln V is 3.17. The net moment changes by −0.026 and +0.020 μB per formula unit.", "The remaining notes are on the crystal's structure and ground state.", "The magnetic order is undecided, since the lowest states are too close to rank with confidence. DFT often gives a metal weak moments that the real one lacks, so this one's may not be real."]}, "run_times": {"this_property": ["r²SCAN relaxation in a fixed cell, 5 runs (8 atoms, 392 k-points, spin-polarised): from 10 s (1 step) to 38 s (2 steps) on 16 vCPUs, summing to 1.9 min."]}}